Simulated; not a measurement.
{"formula": "Sr2CuRuO6", "space_group": "C2/m", "property": "band gap", "method": {"name": "HSE06, without phonons or spin–orbit coupling", "program": "dft", "known_error": "In our tests on 44 magnetic insulators of 3d metals, HSE06 missed the measured gap, mostly an edge of absorption, by 0.7 eV on average, and was usually too wide."}, "notes": ["Whether the gap is direct is judged in the zone of the magnetic cell, which is twice as large as the crystal's primitive cell and folds its bands.", "The remaining notes are on the crystal's structure and ground state.", "r²SCAN binds monovalent Cu in oxides too weakly against divalent Cu and the metal, by about 0.1 eV for each Cu atom in our test against measurement. So it makes Cu₂O unstable against CuO and Cu, though the real one is stable.", "r²SCAN can choose the wrong magnetic order, or give one to a crystal that really has none."], "caution": "Some of these results are doubtful; see the notes after them.", "structure": {"cell": {"a": 9.551, "b": 5.498, "c": 5.587, "beta": 125.78}, "sites": [["Sr", "4i", 0.2506, 0, 0.7489], ["Cu", "2a", 0, 0, 0], ["Ru", "2d", 0, 0.5, 0.5], ["O", "4i", 0.2519, 0, 0.1955], ["O", "8j", 0.0297, 0.254, 0.2849]], "relaxed_in": "r²SCAN", "starting_structure": "a calculated one from the Open Quantum Materials Database"}, "values": {"band_gap_eV": 1.35, "gap_type": "indirect", "least_direct_gap_eV": 1.42}, "ground_state": {"method": "r²SCAN", "program": "dft", "energy_above_hull_meV_per_atom": 31, "band_gap_eV": 0.33, "magnetic_order": "antiferromagnetic", "kind_of_order_is_decided_in_this_method": false}, "notes_on_the_results": {"notes": ["HSE06 can hold up moments and open a false gap in a compound of a 4d or 5d metal that is really a metal, as many ruthenates and molybdates are.", "The remaining notes are on the crystal's structure and ground state.", "The crystal's relaxation began in space group P-1 with 10 atoms in the primitive cell, and ended within 0.03 Å of the higher symmetry of space group C2/m.", "The magnetic order is undecided, since the lowest states are too close to rank with confidence.", "In its magnetic order, a distortion shifts atoms by up to 0.07 Å, which is averaged out in the structure that is given.", "The ground state leaves out spin–orbit coupling, which is strong on Ru, and can change or remove the moments, and with them the order and any gap."]}, "run_times": {"this_property": ["HSE06 single point with band energies (20 atoms, 32 k-points, bands at 4 k-points, spin-polarised): 73 s on 16 vCPUs (AMD EPYC)."]}}